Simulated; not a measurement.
{"formula": "BaCu2Au9", "space_group": "I4_1/amd", "property": "orbital make-up of the electronic states", "method": {"name": "r²SCAN, with Löwdin's projections of the states", "program": "our DFT code", "known_error": "In our tests on 61 crystals, our DFT code and VASP agreed within 0.05 eV on a centre and 1 point on a share nine times in ten, but another choice of orbitals often changes a share by 10 to 60% of itself, and typically moves a centre by 0.1 eV, or by 0.3 for an early metal's d and 0.7 for a metal's p."}, "notes": ["Our DFT code projects the states on free atoms' orbitals, made orthogonal by Löwdin's method, and our own script averages over energy, so counts and shares are approximate.", "A shell's centre is the mean energy of the middle 80% of its filled states, over all its element's atoms, and its marks are the means around their 10% and 90% points. Its count includes its share of the bonds, so a formally empty shell has one too.", "Energies are from the Fermi level, and states are counted down to −12 eV, or −17 for Ba 5p. A shell may have gaps between its marks, so its centre is a mean and needn't be a level. Weight in a distant band can pull a mark far out, and the centre too.", "Densities of states are of both spins, and are converged to about 5%, except beside narrow peaks and in dips. Those at the Fermi level are averaged over about 0.1 eV, so beside a steep edge they take in its tail.", "The empty d shell of Ba is projected on for the shares, and not for the counts.", "The d shell of Ba is wide enough to take in part of the neighbours' states, so its weight at the Fermi level can be too high.", "These states are calculated without spin–orbit coupling, which would split Au 5d and Ba 5p."], "caution": "Some of these results are doubtful; see the notes after them.", "structure": {"origin_choice": 2, "cell": {"a": 11.209, "c": 7.225}, "sites": [["Ba", "4a", 0, 0.75, 0.125], ["Cu", "8d", 0, 0, 0.5], ["Au", "4b", 0, 0.25, 0.375], ["Au", "32i", 0.121, 0.0465, 0.1892]], "relaxed_in": "r²SCAN", "starting_structure": "a calculated one from the Alexandria database"}, "values": {"filled_shells": {"Ba 5p": {"electrons_per_atom": 6.0, "centre_eV": -13.57, "lower_mark_eV": -13.6, "upper_mark_eV": -13.1}, "Cu 3d": {"electrons_per_atom": 9.8, "centre_eV": -2.42, "lower_mark_eV": -4.3, "upper_mark_eV": -1.8}, "Au 5d": {"electrons_per_atom": 9.8, "centre_eV": -4.47, "lower_mark_eV": -6.3, "upper_mark_eV": -2.5}}, "states_at_the_fermi_level_per_eV_per_atom": 0.28, "mean_states_per_eV_per_atom_in_ranges_from_the_fermi_level": {"−1.5 to 0 eV": 0.29, "−0.3 to 0 eV": 0.28, "0 to 0.3 eV": 0.28, "0 to 1.5 eV": 0.35}, "shares_at_the_fermi_level_percent": {"Au 5d": 21, "Ba 5d": 11, "Cu 3d": 5, "the rest": 63}, "states_at_the_fermi_level_per_eV_per_atom_of_its_element": {"Ba 5d": 0.36, "Cu 3d": 0.086, "Au 5d": 0.08}}, "ground_state": {"method": "r²SCAN", "program": "our DFT code", "energy_above_hull_meV_per_atom": 15, "magnetic_order": "none"}, "notes_on_the_results": {"notes": ["Within 1.5 eV of the Fermi level the density of states, per eV and atom and averaged over about 0.1 eV, is highest (0.42) at +1.30 eV. Within 1.5 eV of the Fermi level it is lowest (0.25) at −0.40 eV.", "The rest of the states lies in shells that aren't named, such as most elements' outer s, or in no orbital, as between the atoms. At the Fermi level it is so large that the named shells are a poor description. Most metals' empty p shells aren't projected on, so their neighbours' counts and shares take in part of that weight."]}, "run_times": {"this_property": ["Our DFT code, r²SCAN single point with density of states, 2 runs (24 atoms, 6×6×6 k-mesh, 11×11×11 k-mesh for the density of states): 3.0 to 4.7 min each on 16 vCPUs (Intel Xeon).", "Of these, the runs added for the analysis of the shells (methods run: r²SCAN) used 48 vCPU-minutes.", "Of these, the runs added for the analysis of the Fermi level (methods run: r²SCAN) used 76 vCPU-minutes.", "A calculation may also rest on runs that weren't added for it."]}}